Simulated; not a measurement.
{"formula": "CuHBS3O12", "space_group": "P-1", "property": "magnetic ground state among collinear orders", "method": {"name": "r²SCAN+U (U = 3 eV on Cu)", "program": "dft", "known_error": "It can choose the wrong order, or give one to a crystal that really has none, and on three antiferromagnets of divalent Cu in our tests, r²SCAN with a U made the strongest coupling 1.3 to 1.9 times the measured one. Its competing phases and elements may have used any of our builds. Put on one zero, their energies agreed within 0.13 meV per atom in nine of ten, but about one magnetic run in fifty ended in another state."}, "notes": ["The moments are spins alone, and a site's is that within a sphere whose radius is about 0.4 of its atom's shortest bond.", "A label such as Cu1 counts that element's sites, in the structure's order.", "In our tests on ten oxides and oxychlorides of divalent Cu, the gap in r²SCAN with a U missed measured ones by 0.4 eV on average, and was from 1.0 too narrow to 0.4 too wide."], "caution": "Some of these results are doubtful; see the notes after them.", "structure": {"cell": {"a": 5.34, "b": 7.106, "c": 11.326, "alpha": 80.89, "beta": 80.33, "gamma": 81.44}, "sites": [["Cu", "1a", 0, 0, 0], ["Cu", "1g", 0, 0.5, 0.5], ["H", "2i", 0.4069, 0.0239, 0.3404], ["B", "2i", 0.4866, 0.5213, 0.1766], ["S", "2i", 0.1096, 0.8, 0.2635], ["S", "2i", 0.3237, 0.2989, 0.0446], ["S", "2i", 0.4723, 0.7228, 0.6191], ["O", "2i", 0.016, 0.1635, 0.845], ["O", "2i", 0.0451, 0.3248, 0.647], ["O", "2i", 0.0923, 0.2072, 0.0702], ["O", "2i", 0.157, 0.9709, 0.3054], ["O", "2i", 0.2529, 0.3353, 0.4045], ["O", "2i", 0.2812, 0.4361, 0.1396], ["O", "2i", 0.3111, 0.4329, 0.926], ["O", "2i", 0.3196, 0.6986, 0.5321], ["O", "2i", 0.3668, 0.6181, 0.742], ["O", "2i", 0.3813, 0.6905, 0.2329], ["O", "2i", 0.4353, 0.9347, 0.6368], ["O", "2i", 0.4378, 0.8225, 0.9552]], "relaxed_in": "r²SCAN+U (U = 3 eV on Cu)", "starting_structure": "a calculated one from the Open Quantum Materials Database"}, "values": {"magnetic_order": "ferrimagnetic", "kind_of_order_is_decided_in_this_method": true, "net_moment_μB_per_formula_unit": 0.0, "site_moments_μB": {"Cu1": 0.77, "Cu2": -0.78, "O1": 0.03, "O3": 0.03}, "list_of_orders": [{"order": "spins opposed in all of the Cu1–Cu1 pairs at 5.34 Å, all of the Cu1–Cu2 pairs at 6.19 Å and all of the Cu1–Cu1 pairs at 7.11 Å", "energy_meV_per_magnetic_atom": -10.9}, {"order": "spins opposed in all of the Cu1–Cu1 pairs at 5.34 Å, all of the Cu1–Cu2 pairs at 6.19 Å and none of the Cu1–Cu1 pairs at 7.11 Å", "energy_meV_per_magnetic_atom": -10.9}, {"order": "spins opposed in none of the Cu1–Cu1 pairs at 5.34 Å, all of the Cu1–Cu2 pairs at 6.19 Å and all of the Cu1–Cu1 pairs at 7.11 Å", "energy_meV_per_magnetic_atom": -10.9}, {"order": "the ground state's order (spins opposed in none of the Cu1–Cu1 pairs at 5.34 Å, all of the Cu1–Cu2 pairs at 6.19 Å and none of the Cu1–Cu1 pairs at 7.11 Å)", "energy_meV_per_magnetic_atom": -10.9}, {"order": "parallel spins", "energy_meV_per_magnetic_atom": 0}]}, "ground_state": {"method": "r²SCAN+U", "program": "dft", "energy_above_hull_meV_per_atom": 0}, "notes_on_the_results": {"notes": ["By their coarse meshes of k-points, the list's energies can be several meV off.", "Its opposed Cu moments are equal, as in an antiferromagnet, and it counts as ferrimagnetic only because no symmetry relates their sites. Spins are parallel out to 5.34 Å, and opposed in all of the Cu1–Cu2 pairs at 6.19 Å and in none of the Cu1–Cu1 pairs at 7.11 Å.", "This is the lowest state found from 13 collinear starts. The list's distances and energies, per Cu, are from rougher runs with fewer k-points, on the structure relaxed from parallel spins. With the full k-points, and relaxed only where that promised a gain, this state lies 10.9 meV per Cu below parallel spins. Relaxing this order promised next to no gain, so its structure is the one to which the parallel start relaxed. The list leaves out further states, from −5.5 up.", "The electrons with a U may settle in several states, and this is the lowest that a search found in this cell."]}}